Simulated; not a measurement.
{"formula": "CaCl2F2", "space_group": "C2/m", "property": "effective masses", "method": {"name": "r²SCAN+rVV10 without spin–orbit coupling or phonons, as the bare bands' conductivity masses, averaged over each edge's carriers at 300 K", "program": "The DFT code and BoltzTraP2 26.3.1", "known_error": "In our tests against HSE06 with spin–orbit coupling, r²SCAN's mean masses were 8% off for the electrons of 12 semiconductors and 13% off for the holes of nine, which were mostly too light."}, "notes": ["The layers lie in the ab plane.", "A carrier's mass is the harmonic mean over directions.", "The distance to the next band is the least at one k-point, among the states within 0.1 eV of the edge.", "Values are capped at 50 mₑ. A heavier mass is only rough, and the interpolation's noise can make it far too light.", "Coordinates of k are in the reciprocal axes of the conventional cell.", "The remaining notes are on the crystal's structure and ground state.", "The gap of a halide in r²SCAN+rVV10 is typically 25 to 35% too narrow, by our tests."], "structure": {"cell": {"a": 6.397, "b": 3.678, "c": 8.191, "beta": 97.96}, "sites": [["Ca", "2a", 0, 0, 0], ["Cl", "4i", 0.0923, 0, 0.6098], ["F", "4i", 0.3156, 0, 0.8957]], "relaxed_in": "r²SCAN+rVV10", "starting_structure": "a calculated one from the Alexandria database"}, "values": {"electron_mass_mₑ": 2.7, "electron_masses_by_direction_mₑ": {"at 10° from [101]": 1.3, "along b": 4.4, "at 23° from a": 12}, "electron_mass_within_layers_mₑ": 4.8, "electron_density_of_states_mass_mₑ": 4.2, "effective_density_of_conduction_states_at_300_K_per_cm3": 2.1e+20, "conduction_bottom_at": "zone-boundary point k = (0, 0, 0.5)", "distance_to_the_next_conduction_band_eV": 3.47, "hole_mass_mₑ": 2.9, "hole_masses_by_direction_mₑ": {"along b": 0.97, "normal to the bc plane": "over 50", "along c": "over 50"}, "hole_mass_within_layers_mₑ": 1.9, "hole_density_of_states_mass_mₑ": 12, "effective_density_of_valence_states_at_300_K_per_cm3": 1.1e+21, "valence_top_at": "near k = (0.47, 0, 0.13)", "distance_to_the_next_valence_band_eV": 0.5}, "ground_state": {"method": "r²SCAN+rVV10", "program": "dft", "energy_above_hull_meV_per_atom": 114, "magnetic_order": "none"}, "notes_on_the_results": {"notes": ["Holes, whose edge lies at a point near k = (0.47, 0, 0.13): 0.97 mₑ along b, 120 normal to the bc plane and 590 along c, with a harmonic mean of 2.87. Within the layers the mass runs from 0.97 mₑ along b to 120 along a, with a harmonic mean of 1.92, or 1.90 with the heavier counted as 50. Their density-of-states mass, with all bands and valleys, is 12.4 mₑ. At the edge's own wavevector, the next band lies 0.61 eV lower. Among the states within 0.1 eV of the edge, that vertical distance falls to about 0.50 eV."]}, "run_times": {"this_property": ["r²SCAN+rVV10 single point with band energies, 4 runs (5 atoms, 96 k-points): from 8 s (bands at 1 k-point) to 11 s (bands at 148 k-points) on 4 vCPUs (Intel Xeon), summing to 37 s.", "r²SCAN+rVV10 single point with band energies, 2 runs (5 atoms, 96 k-points, bands at 320 k-points): 4 to 6 s each on 16 vCPUs (Intel Xeon).", "BoltzTraP2, band interpolation and Boltzmann transport (5 atoms, 2 bands, 656 irreducible k-points): 10 s on 4 vCPUs (AMD EPYC).", "Together these used 5.8 vCPU-minutes."]}}